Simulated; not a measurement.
{"formula": "Sc4BiSb3", "space_group": "I4/mmm", "property": "band gap", "method": {"name": "HSE06, without phonons or spin–orbit coupling, but for the values that name the coupling", "program": "dft", "known_error": "In our tests HSE06 closed several narrow gaps, of up to 0.3 eV, and an optical one of 0.75 eV. A zero can also be false where the real crystal has a lower symmetry."}, "values": {"band_gap_eV": 0.0, "band_gap_with_spin_orbit_eV": 0.0}, "structure": {"cell": {"a": 5.892, "c": 11.774}, "sites": [["Sc", "4c", 0, 0.5, 0], ["Sc", "4e", 0, 0, 0.2529], ["Bi", "2a", 0, 0, 0], ["Sb", "2b", 0, 0, 0.5], ["Sb", "4d", 0, 0.5, 0.25]], "relaxed_in": "r²SCAN+rVV10", "starting_structure": "a calculated one from the Alexandria database"}, "ground_state": {"method": "r²SCAN+rVV10", "program": "dft", "energy_above_hull_meV_per_atom": 5, "band_gap_eV": 0.0, "band_gap_with_spin_orbit_eV": 0.0, "magnetic_order": "none"}, "notes_on_the_results": {"notes": ["When HSE06 is made self-consistent with spin–orbit coupling, there is still no gap."]}, "run_times": {"this_property": ["HSE06 single point with band energies (8 atoms, 75 k-points, bands at 2 k-points): 50 s on 16 vCPUs (AMD EPYC).", "r²SCAN+SOC single point with band energies (8 atoms, 147 k-points, with a search for the band edges over many further k-points): 15 s on 16 vCPUs (AMD EPYC).", "HSE06+SOC single point with band energies (8 atoms, 75 k-points, bands at 2 k-points): 3.8 min on 32 vCPUs (AMD EPYC).", "r²SCAN single point, 2 runs (8 atoms): 5 s (75 k-points) and 14 s (432 k-points) on 4 vCPUs (AMD EPYC).", "r²SCAN single point with band energies (8 atoms, 245 k-points, bands at 105 k-points): 15 s on 4 vCPUs (AMD EPYC).", "Together these used 2.3 vCPU-hours."]}}